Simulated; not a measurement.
{"material": "amorphous SiO₂/largely crystalline HfO₂ with an oxide layer of 50% Be and 50% Nb, at 10.9×10¹⁴ cations/cm²", "family": "thinner and thicker dipole layers between amorphous silica and largely crystalline hafnia", "design": {"dopant": "Nb", "codopant": "Be", "share": 50, "cations": 12}, "added_cations_1e14_per_cm2": {"Be": 5.44, "Nb": 5.44}, "method": "Learned potentials made this structure. NEP89 quenched the two films, and PET-MAD relaxed them, and then, with every mass set to 25 u, melted the middle of the stack at 5000 K, held it at 3200 K for 4.5 ps, cooled it to 1400 K in 9 ps and then to 100 K, and relaxed it. r²SCAN at 500 eV (PAW, Γ point, dipole correction) then relaxed it for up to 12 steps, towards 0.12 eV/Å. Atoms tagged 0 stayed where the potentials put them, and those tagged 2 moved as one body. The undoped stacks' and crystalline oxides' values were calculated beforehand in the DFT code, with the same PAW files. A threshold shift is the vacuum step of a blank, which is the same stack with a layer of HfO₂, less this stack's. The blank's layer has as many cations as this one. What HSE06 adds to the blank is taken from a blank with eight. No cell was tested for whether bonds still join the silica to the hafnia.", "check_against_measurements": "At this dose the method failed its check. With La, Al and Y, mean shifts from the blank were 0.37 V off, where predicting no shift gives 0.29, though the three came out in the measured order. From the stack with no layer, which wasn't the check's zero, they were 0.20 V off. The measured values were interpolated or scaled from other doses, and the other elements and quantities are unchecked at this one. No measured shift was compared for Be. No measured shift was compared for Nb.", "limits": "There is no silicon channel, gate metal or fixed charge, and the layer was put at the interface by hand. The potentials have no explicit long-range electrostatics. PET-MAD's energies favour large dipoles more than r²SCAN's do, so it probably exaggerates differences between layers. The slab's free faces can set its gap. The melt's height is fixed by an assumed volume for each oxide, which the added thickness mostly repeats.", "note": "This is one small glass. Its step scatters from glass to glass by 0.6 to 1.2 V, depending on the layer, so only the mean of many is a prediction. A state's shares are as the DFT code divides it among the atoms, and another division would give other shares.", "zero_of_the_shifts": "The blank only adds HfO₂ to HfO₂, which should shift nothing, yet its vacuum step lies 0.41 ± 0.05 V from that of the stack with no layer, for an unknown cause. So the zero of these shifts is unsure by about that much, and those from the blank were mostly more negative than the measured ones. This layer's mean shift is negative from the blank and positive from the stack with no layer, so the calculation doesn't show which way it moves a threshold.", "threshold_shift_of_all_cells_V": {"mean": -0.128, "standard_error": 0.07, "cells": 126, "mean_from_the_stack_with_no_layer": 0.292}, "r2SCAN": {"vacuum_step_hafnia_less_silica_eV": -2.744, "slab_gap_eV": 2.757, "highest_filled_state_shares": {"O": 0.94, "Si": 0.04, "Hf": 0.0, "Nb": 0.0, "Be": 0.01}, "lowest_empty_state_shares": {"O": 0.31, "Si": 0.0, "Hf": 0.06, "Nb": 0.62, "Be": 0.01}, "threshold_shift_V": 1.675, "largest_force_left_eV_per_angstrom": 0.147, "dopants": {"Be": {"effective_coordination_number": 3.56, "oxygen_bond_angstrom": 1.606, "share_of_its_oxygens_on_Si": 0.2, "share_of_its_oxygens_on_Hf": 0.55}, "Nb": {"effective_coordination_number": 4.44, "oxygen_bond_angstrom": 1.901, "share_of_its_oxygens_on_Si": 0.26, "share_of_its_oxygens_on_Hf": 0.48}}, "Si_O_Si_bridges": 42, "oxygens_on_one_Si": 12, "O_O_bonds": 0}, "HSE06_on_that_structure": {"vacuum_step_hafnia_less_silica_eV": -2.889, "slab_gap_eV": 3.923}, "structure_from_the_learned_potentials": {"cell_angstrom": [10.5, 10.5, 30.0], "elements": "O O Si O Si O Si O O O O Si O Si O O Si O O O O O O Si O O O O Si O O O Si Si Si O O Si O O Si O Si O O Si Si O O Si O Si Si O Si Si O O O O O O O O O O O Si O O Si Si O O Hf Hf O O O Hf Hf O O O O Hf Hf O Hf O Hf Hf O O O O O O O Hf Hf O O O O O O O O O Hf Hf O O O Hf Hf O O Hf O Hf O O O O Hf O Hf Hf O Hf Hf O O O O O Hf O Hf O O O O Nb O O O Be Nb O Be O Be Be O O O O O O O Be Be O O O Nb O O O Nb Nb Nb O O", "tags": "000011001110110101010000001100001000010110110011101011110100011001001010111221221112122122212111212211112111122112121222212221112221122212121221111111111111111111111111111111111", "positions_angstrom": [[2.664, 7.051, 7.593], [5.564, 3.476, 8.065], [6.219, 0.589, 7.094], [2.446, 10.055, 9.004], [0.374, 5.968, 13.951], [7.736, 10.474, 10.969], [6.163, 3.412, 6.564], [1.375, 8.033, 5.56], [8.166, 10.406, 13.692], [6.608, 6.768, 10.072], [10.166, 3.784, 16.368], [8.824, 4.387, 7.382], [5.285, 6.955, 12.248], [5.257, 2.455, 11.426], [7.292, 1.156, 8.207], [9.457, 8.786, 12.011], [5.41, 6.345, 6.071], [3.979, 7.06, 9.953], [6.736, 7.254, 5.761], [0.167, 10.463, 9.996], [0.376, 8.959, 7.812], [8.032, 5.595, 8.062], [9.531, 3.603, 8.622], [0.558, 3.048, 8.644], [3.46, 4.846, 8.643], [6.916, 9.828, 6.36], [0.632, 4.345, 13.92], [6.538, 2.246, 10.466], [0.179, 8.973, 6.213], [4.008, 6.889, 5.376], [3.392, 2.081, 8.665], [5.607, 4.732, 5.747], [0.859, 3.454, 15.276], [7.649, 8.38, 6.552], [3.836, 6.4, 8.52], [9.908, 4.815, 6.242], [5.872, 1.86, 6.098], [10.37, 1.393, 10.652], [5.21, 6.528, 7.669], [0.955, 8.096, 10.308], [5.811, 3.542, 14.312], [7.77, 8.082, 8.162], [5.33, 7.549, 10.71], [9.197, 6.854, 10.174], [9.162, 8.438, 5.914], [3.307, 0.58, 8.042], [7.921, 6.81, 9.152], [0.555, 7.555, 17.112], [5.754, 3.244, 12.759], [0.934, 4.253, 6.136], [0.251, 6.573, 12.439], [4.21, 3.451, 8.928], [7.573, 1.216, 9.851], [1.666, 6.6, 14.838], [1.022, 9.341, 9.249], [8.828, 10.265, 12.191], [0.987, 2.714, 5.514], [4.39, 3.5, 10.541], [1.383, 4.032, 7.665], [1.86, 5.415, 5.503], [4.829, 0.07, 7.79], [0.892, 2.61, 10.202], [9.002, 1.876, 10.012], [2.594, 0.757, 6.587], [7.766, 3.491, 6.582], [4.578, 1.064, 11.734], [0.278, 0.039, 5.707], [2.464, 6.873, 5.973], [5.329, 9.129, 10.696], [0.528, 1.597, 7.896], [10.212, 7.568, 11.244], [1.073, 1.298, 6.366], [9.681, 8.787, 18.906], [7.784, 6.209, 16.584], [5.832, 3.452, 19.14], [2.374, 8.785, 24.203], [0.904, 8.788, 22.809], [4.759, 3.608, 17.382], [8.874, 8.796, 22.602], [2.376, 1.783, 24.202], [8.418, 8.707, 20.439], [4.499, 1.766, 19.016], [7.39, 6.829, 20.388], [1.228, 0.036, 24.623], [4.72, 3.445, 20.924], [2.375, 5.281, 24.2], [10.292, 3.534, 23.087], [1.923, 5.221, 18.878], [7.628, 5.286, 24.187], [3.673, 7.034, 24.573], [5.038, 7.035, 23.097], [3.2, 1.833, 20.55], [3.672, 0.034, 24.578], [7.393, 0.01, 20.804], [9.551, 1.897, 18.811], [4.3, 7.372, 15.012], [8.875, 1.785, 22.605], [10.016, 3.498, 20.928], [0.907, 5.284, 22.804], [5.036, 0.035, 23.1], [3.41, 5.319, 20.445], [2.185, 0.079, 20.797], [4.762, 10.492, 20.94], [2.242, 6.967, 20.651], [3.62, 8.789, 22.617], [9.872, 5.26, 18.926], [9.96, 7.058, 20.879], [7.49, 7.694, 14.24], [2.919, 1.153, 16.293], [6.15, 8.786, 22.804], [5.039, 3.534, 23.096], [8.713, 5.293, 20.537], [7.485, 3.667, 20.41], [6.152, 1.783, 22.81], [6.959, 8.968, 18.95], [10.293, 7.035, 23.086], [3.242, 8.781, 20.53], [8.925, 7.038, 24.555], [6.482, 0.033, 24.622], [7.627, 8.786, 24.188], [8.878, 5.287, 22.602], [0.769, 6.98, 19.08], [1.228, 3.535, 24.624], [8.923, 0.038, 24.565], [3.624, 1.782, 22.616], [4.383, 9.04, 18.885], [0.703, 3.592, 19.251], [4.75, 7.147, 20.989], [7.63, 1.784, 24.193], [10.29, 0.038, 23.09], [3.672, 3.531, 24.572], [3.377, 5.607, 15.753], [8.478, 1.77, 20.528], [6.152, 5.286, 22.802], [6.483, 3.539, 24.618], [1.23, 7.032, 24.618], [7.64, 3.482, 17.537], [8.923, 3.537, 24.558], [0.662, 0.044, 19.315], [3.624, 5.281, 22.616], [4.333, 8.535, 16.857], [0.906, 1.786, 22.808], [6.484, 7.037, 24.616], [9.92, 0.105, 20.899], [5.366, 0.233, 17.358], [1.278, 0.14, 15.728], [5.358, 9.556, 13.243], [2.58, 9.09, 16.212], [7.022, 1.577, 18.956], [1.347, 7.967, 15.746], [8.375, 4.566, 16.176], [1.717, 8.832, 19.137], [8.457, 7.177, 15.396], [6.036, 9.072, 15.782], [5.882, 6.581, 20.113], [8.196, 1.904, 17.777], [5.444, 2.166, 15.16], [4.833, 4.742, 14.746], [1.683, 1.81, 18.989], [3.754, 6.7, 17.351], [2.184, 3.602, 20.718], [2.239, 3.946, 15.953], [9.989, 0.952, 12.18], [5.087, 10.152, 11.789], [9.983, 8.716, 17.312], [0.668, 9.239, 14.769], [8.054, 0.845, 16.541], [0.251, 10.337, 17.233], [7.698, 9.908, 15.465], [7.356, 3.943, 14.731], [5.246, 5.386, 19.372], [9.528, 6.129, 14.845], [4.532, 1.826, 16.779], [5.894, 10.411, 19.33], [5.684, 7.89, 13.824], [8.851, 8.627, 16.191], [0.758, 1.843, 14.982]]}, "structure_after_r2SCAN": {"cell_angstrom": [10.5, 10.5, 30.0], "elements": "O O Si O Si O Si O O O O Si O Si O O Si O O O O O O Si O O O O Si O O O Si Si Si O O Si O O Si O Si O O Si Si O O Si O Si Si O Si Si O O O O O O O O O O O Si O O Si Si O O Hf Hf O O O Hf Hf O O O O Hf Hf O Hf O Hf Hf O O O O O O O Hf Hf O O O O O O O O O Hf Hf O O O Hf Hf O O Hf O Hf O O O O Hf O Hf Hf O Hf Hf O O O O O Hf O Hf O O O O Nb O O O Be Nb O Be O Be Be O O O O O O O Be Be O O O Nb O O O Nb Nb Nb O O", "tags": "000011001110110101010000001100001000010110110011101011110100011001001010111221221112122122212111212211112111122112121222212221112221122212121221111111111111111111111111111111111", "positions_angstrom": [[2.664, 7.051, 7.593], [5.564, 3.476, 8.065], [6.219, 0.589, 7.094], [2.446, 10.055, 9.004], [0.257, 5.994, 13.925], [7.82, 10.336, 10.783], [6.163, 3.412, 6.564], [1.375, 8.033, 5.56], [7.968, 10.44, 13.485], [6.598, 6.857, 10.083], [10.191, 3.939, 16.494], [8.824, 4.387, 7.382], [5.129, 6.98, 12.166], [5.157, 2.408, 11.44], [7.292, 1.156, 8.207], [9.411, 8.717, 12.026], [5.41, 6.345, 6.071], [3.954, 7.142, 9.907], [6.736, 7.254, 5.761], [0.091, 10.516, 9.916], [0.376, 8.959, 7.812], [8.032, 5.595, 8.062], [9.531, 3.603, 8.622], [0.558, 3.048, 8.644], [3.46, 4.846, 8.643], [6.916, 9.828, 6.36], [0.42, 4.367, 13.945], [6.338, 1.959, 10.455], [0.179, 8.973, 6.213], [4.008, 6.889, 5.376], [3.392, 2.081, 8.665], [5.607, 4.732, 5.747], [0.711, 3.452, 15.254], [7.649, 8.38, 6.552], [3.836, 6.4, 8.52], [9.908, 4.815, 6.242], [5.872, 1.86, 6.098], [10.298, 1.417, 10.646], [5.21, 6.528, 7.669], [0.926, 8.149, 10.318], [5.798, 3.744, 14.177], [7.77, 8.082, 8.162], [5.295, 7.641, 10.663], [9.193, 6.826, 10.15], [9.162, 8.438, 5.914], [3.307, 0.58, 8.042], [7.908, 6.813, 9.143], [0.158, 7.734, 16.863], [5.803, 3.265, 12.668], [0.934, 4.253, 6.136], [0.223, 6.542, 12.398], [4.21, 3.451, 8.928], [7.55, 1.164, 9.829], [1.504, 6.561, 14.872], [0.996, 9.383, 9.239], [8.799, 10.202, 12.089], [0.987, 2.714, 5.514], [4.373, 3.501, 10.543], [1.383, 4.032, 7.665], [1.86, 5.415, 5.503], [4.829, 0.07, 7.79], [0.848, 2.608, 10.21], [8.883, 1.981, 10.156], [2.594, 0.757, 6.587], [7.766, 3.491, 6.582], [4.373, 1.11, 11.904], [0.278, 0.039, 5.707], [2.464, 6.873, 5.973], [5.267, 9.222, 10.742], [0.528, 1.597, 7.896], [10.191, 7.554, 11.212], [1.073, 1.298, 6.366], [9.162, 9.07, 18.556], [7.528, 6.39, 16.41], [5.366, 3.714, 18.794], [1.82, 9.063, 23.846], [0.35, 9.066, 22.452], [4.37, 4.041, 17.023], [8.32, 9.074, 22.245], [1.822, 2.061, 23.845], [7.906, 8.976, 20.077], [3.953, 2.125, 18.557], [6.904, 7.106, 20.095], [0.674, 0.314, 24.266], [4.213, 3.666, 20.569], [1.821, 5.559, 23.843], [9.738, 3.812, 22.73], [1.44, 5.484, 18.478], [7.075, 5.565, 23.83], [3.119, 7.312, 24.215], [4.484, 7.314, 22.74], [2.688, 2.122, 20.158], [3.118, 0.312, 24.221], [6.869, 0.271, 20.444], [9.069, 1.988, 18.484], [4.03, 7.365, 14.97], [8.321, 2.064, 22.248], [9.516, 3.765, 20.528], [0.353, 5.562, 22.447], [4.482, 0.313, 22.742], [2.92, 5.586, 20.044], [1.657, 0.388, 20.444], [4.241, 10.852, 20.584], [1.749, 7.193, 20.322], [3.066, 9.067, 22.26], [9.335, 5.53, 18.536], [9.449, 7.305, 20.543], [7.254, 7.694, 14.058], [2.758, 1.097, 15.49], [5.596, 9.065, 22.446], [4.485, 3.812, 22.739], [8.205, 5.538, 20.181], [6.989, 3.914, 20.093], [5.598, 2.062, 22.453], [6.378, 9.182, 18.638], [9.74, 7.314, 22.728], [2.692, 9.064, 20.203], [8.371, 7.317, 24.198], [5.928, 0.311, 24.264], [7.073, 9.065, 23.831], [8.324, 5.566, 22.245], [0.274, 7.212, 18.791], [0.674, 3.814, 24.266], [8.37, 0.316, 24.208], [3.07, 2.06, 22.259], [3.832, 9.386, 18.596], [0.204, 3.852, 18.766], [4.24, 7.449, 20.634], [7.076, 2.062, 23.836], [9.736, 0.316, 22.733], [3.118, 3.809, 24.215], [3.377, 5.545, 15.801], [7.977, 2.019, 20.179], [5.598, 5.565, 22.445], [5.929, 3.817, 24.261], [0.677, 7.311, 24.261], [7.377, 3.68, 17.28], [8.369, 3.815, 24.201], [0.14, 0.329, 18.963], [3.07, 5.56, 22.259], [4.02, 8.641, 16.668], [0.352, 2.065, 22.45], [5.93, 7.315, 24.259], [9.398, 0.357, 20.58], [4.855, 0.514, 17.006], [1.02, 0.139, 15.358], [5.186, 9.558, 13.294], [2.244, 9.135, 16.054], [6.503, 1.845, 18.619], [1.122, 7.988, 15.597], [8.284, 4.816, 16.086], [1.16, 9.076, 18.893], [8.269, 7.333, 15.194], [5.807, 9.043, 15.752], [5.408, 6.875, 19.817], [7.742, 2.072, 17.452], [5.275, 2.451, 15.082], [4.826, 4.985, 14.512], [1.203, 2.068, 18.576], [3.513, 6.84, 17.328], [1.69, 3.887, 20.297], [2.242, 3.729, 15.762], [9.982, 0.869, 12.16], [4.908, 10.193, 11.856], [9.657, 8.968, 17.003], [0.46, 9.221, 14.426], [7.631, 0.972, 16.288], [-0.043, 10.45, 16.89], [7.326, 10.031, 15.216], [7.342, 4.118, 14.613], [4.868, 5.618, 19.154], [9.375, 6.243, 14.766], [3.99, 2.091, 16.391], [5.38, 10.685, 18.984], [5.443, 7.831, 13.773], [8.576, 8.816, 15.872], [0.377, 1.911, 14.904]]}, "run_times": ["melt and quench of 2 cells with the learned potential PET-MAD, 64 runs (177 atoms): 2,100 to 5,420 s each on 4 vCPUs (AMD EPYC, Intel Xeon).", "r²SCAN relaxation, 127 runs (177 atoms): 115 to 738 s each on 16 vCPUs (AMD EPYC, Intel Xeon).", "HSE06 single point, 4 runs (177 atoms): 435 to 541 s each on 16 vCPUs (AMD EPYC)."]}